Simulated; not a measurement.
{"series": "the dangling bond left at site 109 in a stack of SiO₂ on Si(001) (model 3), and in stacks of the same bonding, by the channel's share of Ge", "what_changes": "the channel's share of Ge", "about": "These values are gathered from the members' own records, and the series may have further members that aren't given here. A pair of members is compared in the methods that have both. The methods disagree on it if two put it in opposite orders, each by more than any stated margin, and it's otherwise too close to tell if one is within that margin. Signs are counted likewise. A percentage is null where the mean size is within the margin. Agreement between methods doesn't show that they're right.", "quantities": [{"quantity": "the level +1/0, in eV over the valence edge that each member names", "methods_and_checks": [{"for": ["0%: a dangling bond on Si, backed by three Si (a model of the Pb1 centre), 1.1 Å into the Si from interface 1, Si(001) under SiO₂ (at H109), from the valence edge of Si"], "about": "Plane-wave PAW DFT, with waves that fade out about a cutoff of 510 eV and end at 561, the one k-point (¼, ¼, ¼) and 0.01 eV of Gaussian smearing. The meta-GGA r²SCAN and the screened hybrid HSE06 each relaxed all the atoms, at a fixed lattice. Each cell is a periodic stack of 200 to 350 atoms or so, and a charge's images are corrected for in a model of layered dielectrics. Each charge has the lowest form that a search found near that site with the charge kept at the defect. Where a level lies outside the stack's gap, one of its charges is only metastable, and may lie several eV over a form that gives its carrier to the bands. A layer's band edges are calculated apart, in the same functional on a k-mesh, and lined up by the potential at its inner atoms. They are the bulk material's, and lack a thin layer's confinement, though a monolayer's are those of the lone sheet. A crystal's have r²SCAN's shift from spin–orbit coupling, which nothing else has, and a glass's lie in the tails of its bands. Against 10 measured levels of dangling bonds at Si and SiC under SiO₂, HSE06 was 0.58 eV off on average (28% of the gap). That failed our check, as it did no better between like cases than predicting no change. On Si its +1/0 levels were on average 0.31 eV too low (28%), and its 0/−1 levels 0.13 eV too high (12%). On SiC those of a C adatom over a second-layer C, which may not be the measured centre, were 2.01 eV too high (62%). Against 46 measured levels of main-group defects in bulk crystals, placed in the middle of such stacks' channels, HSE06 gave a value for 43, and was 0.13 eV off on average (7% of the gap). That missed our marks, but beat predicting no change between like cases. Against 24 measured levels of transition metals placed likewise, HSE06 was 0.18 eV off on average (13% of the gap). That passed our check. Against 9 measured levels in insulators, which are less surely assigned, HSE06 gave a value for 7, and was 0.54 eV off on average (8% of the insulator's calculated gap), mostly too low. That missed our marks, but beat predicting no change between like cases. Against 36 measured valence offsets at insulators, HSE06 was 0.73 eV off on average (36% of their size), mostly too low. That missed our marks, but beat predicting no change between like cases. HSE06's isotropic hyperfine couplings were a median of 22% from 9 measured ones. That missed our marks, but beat predicting no change between like cases. On SiO₂ on Si(001) (model 3): The disorder of so small a cell leaves a built-in field of about 0.5 V/nm in the film, in HSE06, which shifts its levels with depth."}, {"for": ["25%: a dangling bond on Si, backed by two Si and one Ge (a model of the Pb1 centre), 1.0 Å into the Si₀.₇₅Ge₀.₂₅ from interface 1, strained Si₀.₇₅Ge₀.₂₅(001) under SiO₂ (at H109), from the valence edge of Si₀.₇₅Ge₀.₂₅"], "about": "Plane-wave PAW DFT, with waves that fade out about a cutoff of 510 eV and end at 561, the one k-point (¼, ¼, ¼) and 0.01 eV of Gaussian smearing. The meta-GGA r²SCAN and the screened hybrid HSE06 each relaxed all the atoms, at a fixed lattice. Each cell is a periodic stack of 200 to 350 atoms or so, and a charge's images are corrected for in a model of layered dielectrics. Each charge has the lowest form that a search found near that site with the charge kept at the defect. Where a level lies outside the stack's gap, one of its charges is only metastable, and may lie several eV over a form that gives its carrier to the bands. A layer's band edges are calculated apart, in the same functional on a k-mesh, and lined up by the potential at its inner atoms. They are the bulk material's, and lack a thin layer's confinement, though a monolayer's are those of the lone sheet. A crystal's have r²SCAN's shift from spin–orbit coupling, which nothing else has, and a glass's lie in the tails of its bands. Against 10 measured levels of dangling bonds at Si and SiC under SiO₂, HSE06 was 0.58 eV off on average (28% of the gap). That failed our check, as it did no better between like cases than predicting no change. On Si its +1/0 levels were on average 0.31 eV too low (28%), and its 0/−1 levels 0.13 eV too high (12%). On SiC those of a C adatom over a second-layer C, which may not be the measured centre, were 2.01 eV too high (62%). Against 46 measured levels of main-group defects in bulk crystals, placed in the middle of such stacks' channels, HSE06 gave a value for 43, and was 0.13 eV off on average (7% of the gap). That missed our marks, but beat predicting no change between like cases. Against 24 measured levels of transition metals placed likewise, HSE06 was 0.18 eV off on average (13% of the gap). That passed our check. Against 9 measured levels in insulators, which are less surely assigned, HSE06 gave a value for 7, and was 0.54 eV off on average (8% of the insulator's calculated gap), mostly too low. That missed our marks, but beat predicting no change between like cases. Against 36 measured valence offsets at insulators, HSE06 was 0.73 eV off on average (36% of their size), mostly too low. That missed our marks, but beat predicting no change between like cases. HSE06's isotropic hyperfine couplings were a median of 22% from 9 measured ones. That missed our marks, but beat predicting no change between like cases. On SiO₂ on strained Si₀.₇₅Ge₀.₂₅(001): The disorder of so small a cell leaves a built-in field of about 0.5 V/nm in the film, in HSE06, which shifts its levels with depth. The alloy's order has two planes of pure Si and two of half Ge in turn, which a trend with depth will follow. The three planes beside interface 2 have no Ge."}, {"for": ["50%: a dangling bond on Si, backed by two Si and one Ge (a model of the Pb1 centre), 1.0 Å into the Si₀.₅Ge₀.₅ from interface 1, strained Si₀.₅Ge₀.₅(001) under SiO₂ (at H109), from the valence edge of Si₀.₅Ge₀.₅"], "about": "Plane-wave PAW DFT, with waves that fade out about a cutoff of 510 eV and end at 561, the one k-point (¼, ¼, ¼) and 0.01 eV of Gaussian smearing. The meta-GGA r²SCAN and the screened hybrid HSE06 each relaxed all the atoms, at a fixed lattice. Each cell is a periodic stack of 200 to 350 atoms or so, and a charge's images are corrected for in a model of layered dielectrics. Each charge has the lowest form that a search found near that site with the charge kept at the defect. Where a level lies outside the stack's gap, one of its charges is only metastable, and may lie several eV over a form that gives its carrier to the bands. A layer's band edges are calculated apart, in the same functional on a k-mesh, and lined up by the potential at its inner atoms. They are the bulk material's, and lack a thin layer's confinement, though a monolayer's are those of the lone sheet. A crystal's have r²SCAN's shift from spin–orbit coupling, which nothing else has, and a glass's lie in the tails of its bands. Against 10 measured levels of dangling bonds at Si and SiC under SiO₂, HSE06 was 0.58 eV off on average (28% of the gap). That failed our check, as it did no better between like cases than predicting no change. On Si its +1/0 levels were on average 0.31 eV too low (28%), and its 0/−1 levels 0.13 eV too high (12%). On SiC those of a C adatom over a second-layer C, which may not be the measured centre, were 2.01 eV too high (62%). Against 46 measured levels of main-group defects in bulk crystals, placed in the middle of such stacks' channels, HSE06 gave a value for 43, and was 0.13 eV off on average (7% of the gap). That missed our marks, but beat predicting no change between like cases. Against 24 measured levels of transition metals placed likewise, HSE06 was 0.18 eV off on average (13% of the gap). That passed our check. Against 9 measured levels in insulators, which are less surely assigned, HSE06 gave a value for 7, and was 0.54 eV off on average (8% of the insulator's calculated gap), mostly too low. That missed our marks, but beat predicting no change between like cases. Against 36 measured valence offsets at insulators, HSE06 was 0.73 eV off on average (36% of their size), mostly too low. That missed our marks, but beat predicting no change between like cases. HSE06's isotropic hyperfine couplings were a median of 22% from 9 measured ones. That missed our marks, but beat predicting no change between like cases. On SiO₂ on strained Si₀.₅Ge₀.₅(001): The disorder of so small a cell leaves a built-in field of about 0.5 V/nm in the film, in HSE06, which shifts its levels with depth."}], "members": [{"member": "0%: a dangling bond on Si, backed by three Si (a model of the Pb1 centre), 1.1 Å into the Si from interface 1, Si(001) under SiO₂ (at H109), from the valence edge of Si", "HSE06": 0.12, "HISS": 0.22, "TASK": -0.2, "r²SCAN": -0.14}, {"member": "25%: a dangling bond on Si, backed by two Si and one Ge (a model of the Pb1 centre), 1.0 Å into the Si₀.₇₅Ge₀.₂₅ from interface 1, strained Si₀.₇₅Ge₀.₂₅(001) under SiO₂ (at H109), from the valence edge of Si₀.₇₅Ge₀.₂₅", "HSE06": -0.12, "HISS": -0.05, "TASK": -0.42, "r²SCAN": -0.34}, {"member": "50%: a dangling bond on Si, backed by two Si and one Ge (a model of the Pb1 centre), 1.0 Å into the Si₀.₅Ge₀.₅ from interface 1, strained Si₀.₅Ge₀.₅(001) under SiO₂ (at H109), from the valence edge of Si₀.₅Ge₀.₅", "HSE06": -0.35, "HISS": -0.29, "TASK": -0.63}], "agreement": {"margin": 0.05, "HISS against HSE06": {"on_each_member's_sign": {"agree": 2, "disagree": 0, "too_close_to_tell": 1}, "on_each_pair's_order": {"agree": 3, "disagree": 0}, "mean_difference": 0.0767, "mean_absolute_difference_as_percent_of_the_mean_size": 39.0, "mean_absolute_difference_in_changes_between_members_as_percent_of_their_mean_size": 8.5}, "TASK against HSE06": {"on_each_member's_sign": {"agree": 2, "disagree": 1}, "on_each_pair's_order": {"agree": 3, "disagree": 0}, "mean_difference": -0.3, "mean_absolute_difference_as_percent_of_the_mean_size": 152.5, "mean_absolute_difference_in_changes_between_members_as_percent_of_their_mean_size": 8.5}, "r²SCAN against HSE06": {"on_each_member's_sign": {"agree": 1, "disagree": 1}, "on_each_pair's_order": {"agree": 1, "disagree": 0}, "mean_difference": -0.24, "mean_absolute_difference_as_percent_of_the_mean_size": 200.0, "mean_absolute_difference_in_changes_between_members_as_percent_of_their_mean_size": 16.7}}}, {"quantity": "the level 0/−1, in eV over the valence edge that each member names", "methods_and_checks": [{"for": ["0%: a dangling bond on Si, backed by three Si (a model of the Pb1 centre), 1.1 Å into the Si from interface 1, Si(001) under SiO₂ (at H109), from the valence edge of Si"], "about": "Plane-wave PAW DFT, with waves that fade out about a cutoff of 510 eV and end at 561, the one k-point (¼, ¼, ¼) and 0.01 eV of Gaussian smearing. The meta-GGA r²SCAN and the screened hybrid HSE06 each relaxed all the atoms, at a fixed lattice. Each cell is a periodic stack of 200 to 350 atoms or so, and a charge's images are corrected for in a model of layered dielectrics. Each charge has the lowest form that a search found near that site with the charge kept at the defect. Where a level lies outside the stack's gap, one of its charges is only metastable, and may lie several eV over a form that gives its carrier to the bands. A layer's band edges are calculated apart, in the same functional on a k-mesh, and lined up by the potential at its inner atoms. They are the bulk material's, and lack a thin layer's confinement, though a monolayer's are those of the lone sheet. A crystal's have r²SCAN's shift from spin–orbit coupling, which nothing else has, and a glass's lie in the tails of its bands. Against 10 measured levels of dangling bonds at Si and SiC under SiO₂, HSE06 was 0.58 eV off on average (28% of the gap). That failed our check, as it did no better between like cases than predicting no change. On Si its +1/0 levels were on average 0.31 eV too low (28%), and its 0/−1 levels 0.13 eV too high (12%). On SiC those of a C adatom over a second-layer C, which may not be the measured centre, were 2.01 eV too high (62%). Against 46 measured levels of main-group defects in bulk crystals, placed in the middle of such stacks' channels, HSE06 gave a value for 43, and was 0.13 eV off on average (7% of the gap). That missed our marks, but beat predicting no change between like cases. Against 24 measured levels of transition metals placed likewise, HSE06 was 0.18 eV off on average (13% of the gap). That passed our check. Against 9 measured levels in insulators, which are less surely assigned, HSE06 gave a value for 7, and was 0.54 eV off on average (8% of the insulator's calculated gap), mostly too low. That missed our marks, but beat predicting no change between like cases. Against 36 measured valence offsets at insulators, HSE06 was 0.73 eV off on average (36% of their size), mostly too low. That missed our marks, but beat predicting no change between like cases. HSE06's isotropic hyperfine couplings were a median of 22% from 9 measured ones. That missed our marks, but beat predicting no change between like cases. On SiO₂ on Si(001) (model 3): The disorder of so small a cell leaves a built-in field of about 0.5 V/nm in the film, in HSE06, which shifts its levels with depth."}, {"for": ["25%: a dangling bond on Si, backed by two Si and one Ge (a model of the Pb1 centre), 1.0 Å into the Si₀.₇₅Ge₀.₂₅ from interface 1, strained Si₀.₇₅Ge₀.₂₅(001) under SiO₂ (at H109), from the valence edge of Si₀.₇₅Ge₀.₂₅"], "about": "Plane-wave PAW DFT, with waves that fade out about a cutoff of 510 eV and end at 561, the one k-point (¼, ¼, ¼) and 0.01 eV of Gaussian smearing. The meta-GGA r²SCAN and the screened hybrid HSE06 each relaxed all the atoms, at a fixed lattice. Each cell is a periodic stack of 200 to 350 atoms or so, and a charge's images are corrected for in a model of layered dielectrics. Each charge has the lowest form that a search found near that site with the charge kept at the defect. Where a level lies outside the stack's gap, one of its charges is only metastable, and may lie several eV over a form that gives its carrier to the bands. A layer's band edges are calculated apart, in the same functional on a k-mesh, and lined up by the potential at its inner atoms. They are the bulk material's, and lack a thin layer's confinement, though a monolayer's are those of the lone sheet. A crystal's have r²SCAN's shift from spin–orbit coupling, which nothing else has, and a glass's lie in the tails of its bands. Against 10 measured levels of dangling bonds at Si and SiC under SiO₂, HSE06 was 0.58 eV off on average (28% of the gap). That failed our check, as it did no better between like cases than predicting no change. On Si its +1/0 levels were on average 0.31 eV too low (28%), and its 0/−1 levels 0.13 eV too high (12%). On SiC those of a C adatom over a second-layer C, which may not be the measured centre, were 2.01 eV too high (62%). Against 46 measured levels of main-group defects in bulk crystals, placed in the middle of such stacks' channels, HSE06 gave a value for 43, and was 0.13 eV off on average (7% of the gap). That missed our marks, but beat predicting no change between like cases. Against 24 measured levels of transition metals placed likewise, HSE06 was 0.18 eV off on average (13% of the gap). That passed our check. Against 9 measured levels in insulators, which are less surely assigned, HSE06 gave a value for 7, and was 0.54 eV off on average (8% of the insulator's calculated gap), mostly too low. That missed our marks, but beat predicting no change between like cases. Against 36 measured valence offsets at insulators, HSE06 was 0.73 eV off on average (36% of their size), mostly too low. That missed our marks, but beat predicting no change between like cases. HSE06's isotropic hyperfine couplings were a median of 22% from 9 measured ones. That missed our marks, but beat predicting no change between like cases. On SiO₂ on strained Si₀.₇₅Ge₀.₂₅(001): The disorder of so small a cell leaves a built-in field of about 0.5 V/nm in the film, in HSE06, which shifts its levels with depth. The alloy's order has two planes of pure Si and two of half Ge in turn, which a trend with depth will follow. The three planes beside interface 2 have no Ge."}, {"for": ["50%: a dangling bond on Si, backed by two Si and one Ge (a model of the Pb1 centre), 1.0 Å into the Si₀.₅Ge₀.₅ from interface 1, strained Si₀.₅Ge₀.₅(001) under SiO₂ (at H109), from the valence edge of Si₀.₅Ge₀.₅"], "about": "Plane-wave PAW DFT, with waves that fade out about a cutoff of 510 eV and end at 561, the one k-point (¼, ¼, ¼) and 0.01 eV of Gaussian smearing. The meta-GGA r²SCAN and the screened hybrid HSE06 each relaxed all the atoms, at a fixed lattice. Each cell is a periodic stack of 200 to 350 atoms or so, and a charge's images are corrected for in a model of layered dielectrics. Each charge has the lowest form that a search found near that site with the charge kept at the defect. Where a level lies outside the stack's gap, one of its charges is only metastable, and may lie several eV over a form that gives its carrier to the bands. A layer's band edges are calculated apart, in the same functional on a k-mesh, and lined up by the potential at its inner atoms. They are the bulk material's, and lack a thin layer's confinement, though a monolayer's are those of the lone sheet. A crystal's have r²SCAN's shift from spin–orbit coupling, which nothing else has, and a glass's lie in the tails of its bands. Against 10 measured levels of dangling bonds at Si and SiC under SiO₂, HSE06 was 0.58 eV off on average (28% of the gap). That failed our check, as it did no better between like cases than predicting no change. On Si its +1/0 levels were on average 0.31 eV too low (28%), and its 0/−1 levels 0.13 eV too high (12%). On SiC those of a C adatom over a second-layer C, which may not be the measured centre, were 2.01 eV too high (62%). Against 46 measured levels of main-group defects in bulk crystals, placed in the middle of such stacks' channels, HSE06 gave a value for 43, and was 0.13 eV off on average (7% of the gap). That missed our marks, but beat predicting no change between like cases. Against 24 measured levels of transition metals placed likewise, HSE06 was 0.18 eV off on average (13% of the gap). That passed our check. Against 9 measured levels in insulators, which are less surely assigned, HSE06 gave a value for 7, and was 0.54 eV off on average (8% of the insulator's calculated gap), mostly too low. That missed our marks, but beat predicting no change between like cases. Against 36 measured valence offsets at insulators, HSE06 was 0.73 eV off on average (36% of their size), mostly too low. That missed our marks, but beat predicting no change between like cases. HSE06's isotropic hyperfine couplings were a median of 22% from 9 measured ones. That missed our marks, but beat predicting no change between like cases. On SiO₂ on strained Si₀.₅Ge₀.₅(001): The disorder of so small a cell leaves a built-in field of about 0.5 V/nm in the film, in HSE06, which shifts its levels with depth."}], "members": [{"member": "0%: a dangling bond on Si, backed by three Si (a model of the Pb1 centre), 1.1 Å into the Si from interface 1, Si(001) under SiO₂ (at H109), from the valence edge of Si", "HSE06": 1.08, "HISS": 1.42, "TASK": 0.89, "r²SCAN": 0.83}, {"member": "25%: a dangling bond on Si, backed by two Si and one Ge (a model of the Pb1 centre), 1.0 Å into the Si₀.₇₅Ge₀.₂₅ from interface 1, strained Si₀.₇₅Ge₀.₂₅(001) under SiO₂ (at H109), from the valence edge of Si₀.₇₅Ge₀.₂₅", "HSE06": 0.79, "HISS": 1.11, "TASK": 0.63, "r²SCAN": 0.56}, {"member": "50%: a dangling bond on Si, backed by two Si and one Ge (a model of the Pb1 centre), 1.0 Å into the Si₀.₅Ge₀.₅ from interface 1, strained Si₀.₅Ge₀.₅(001) under SiO₂ (at H109), from the valence edge of Si₀.₅Ge₀.₅", "HSE06": 0.51, "HISS": 0.82, "TASK": 0.38, "r²SCAN": 0.31}], "agreement": {"margin": 0.05, "HISS against HSE06": {"on_each_member's_sign": {"agree": 3, "disagree": 0}, "on_each_pair's_order": {"agree": 3, "disagree": 0}, "mean_difference": 0.323, "mean_absolute_difference_as_percent_of_the_mean_size": 40.8, "mean_absolute_difference_in_changes_between_members_as_percent_of_their_mean_size": 5.3}, "TASK against HSE06": {"on_each_member's_sign": {"agree": 3, "disagree": 0}, "on_each_pair's_order": {"agree": 3, "disagree": 0}, "mean_difference": -0.16, "mean_absolute_difference_as_percent_of_the_mean_size": 20.2, "mean_absolute_difference_in_changes_between_members_as_percent_of_their_mean_size": 10.5}, "r²SCAN against HSE06": {"on_each_member's_sign": {"agree": 3, "disagree": 0}, "on_each_pair's_order": {"agree": 3, "disagree": 0}, "mean_difference": -0.227, "mean_absolute_difference_as_percent_of_the_mean_size": 28.6, "mean_absolute_difference_in_changes_between_members_as_percent_of_their_mean_size": 8.8}}}, {"quantity": "the formation energy of charge +1, in eV, from the site with its H, with atoms exchanged with their elements and the Fermi level at the valence edge that each member names", "methods_and_checks": [{"for": ["0%: a dangling bond on Si, backed by three Si (a model of the Pb1 centre), 1.1 Å into the Si from interface 1, Si(001) under SiO₂ (at H109), from the valence edge of Si"], "about": "Plane-wave PAW DFT, with waves that fade out about a cutoff of 510 eV and end at 561, the one k-point (¼, ¼, ¼) and 0.01 eV of Gaussian smearing. The meta-GGA r²SCAN and the screened hybrid HSE06 each relaxed all the atoms, at a fixed lattice. Each cell is a periodic stack of 200 to 350 atoms or so, and a charge's images are corrected for in a model of layered dielectrics. Each charge has the lowest form that a search found near that site with the charge kept at the defect. Where a level lies outside the stack's gap, one of its charges is only metastable, and may lie several eV over a form that gives its carrier to the bands. A layer's band edges are calculated apart, in the same functional on a k-mesh, and lined up by the potential at its inner atoms. They are the bulk material's, and lack a thin layer's confinement, though a monolayer's are those of the lone sheet. A crystal's have r²SCAN's shift from spin–orbit coupling, which nothing else has, and a glass's lie in the tails of its bands. Against 10 measured levels of dangling bonds at Si and SiC under SiO₂, HSE06 was 0.58 eV off on average (28% of the gap). That failed our check, as it did no better between like cases than predicting no change. On Si its +1/0 levels were on average 0.31 eV too low (28%), and its 0/−1 levels 0.13 eV too high (12%). On SiC those of a C adatom over a second-layer C, which may not be the measured centre, were 2.01 eV too high (62%). Against 46 measured levels of main-group defects in bulk crystals, placed in the middle of such stacks' channels, HSE06 gave a value for 43, and was 0.13 eV off on average (7% of the gap). That missed our marks, but beat predicting no change between like cases. Against 24 measured levels of transition metals placed likewise, HSE06 was 0.18 eV off on average (13% of the gap). That passed our check. Against 9 measured levels in insulators, which are less surely assigned, HSE06 gave a value for 7, and was 0.54 eV off on average (8% of the insulator's calculated gap), mostly too low. That missed our marks, but beat predicting no change between like cases. Against 36 measured valence offsets at insulators, HSE06 was 0.73 eV off on average (36% of their size), mostly too low. That missed our marks, but beat predicting no change between like cases. HSE06's isotropic hyperfine couplings were a median of 22% from 9 measured ones. That missed our marks, but beat predicting no change between like cases. On SiO₂ on Si(001) (model 3): The disorder of so small a cell leaves a built-in field of about 0.5 V/nm in the film, in HSE06, which shifts its levels with depth."}, {"for": ["25%: a dangling bond on Si, backed by two Si and one Ge (a model of the Pb1 centre), 1.0 Å into the Si₀.₇₅Ge₀.₂₅ from interface 1, strained Si₀.₇₅Ge₀.₂₅(001) under SiO₂ (at H109), from the valence edge of Si₀.₇₅Ge₀.₂₅"], "about": "Plane-wave PAW DFT, with waves that fade out about a cutoff of 510 eV and end at 561, the one k-point (¼, ¼, ¼) and 0.01 eV of Gaussian smearing. The meta-GGA r²SCAN and the screened hybrid HSE06 each relaxed all the atoms, at a fixed lattice. Each cell is a periodic stack of 200 to 350 atoms or so, and a charge's images are corrected for in a model of layered dielectrics. Each charge has the lowest form that a search found near that site with the charge kept at the defect. Where a level lies outside the stack's gap, one of its charges is only metastable, and may lie several eV over a form that gives its carrier to the bands. A layer's band edges are calculated apart, in the same functional on a k-mesh, and lined up by the potential at its inner atoms. They are the bulk material's, and lack a thin layer's confinement, though a monolayer's are those of the lone sheet. A crystal's have r²SCAN's shift from spin–orbit coupling, which nothing else has, and a glass's lie in the tails of its bands. Against 10 measured levels of dangling bonds at Si and SiC under SiO₂, HSE06 was 0.58 eV off on average (28% of the gap). That failed our check, as it did no better between like cases than predicting no change. On Si its +1/0 levels were on average 0.31 eV too low (28%), and its 0/−1 levels 0.13 eV too high (12%). On SiC those of a C adatom over a second-layer C, which may not be the measured centre, were 2.01 eV too high (62%). Against 46 measured levels of main-group defects in bulk crystals, placed in the middle of such stacks' channels, HSE06 gave a value for 43, and was 0.13 eV off on average (7% of the gap). That missed our marks, but beat predicting no change between like cases. Against 24 measured levels of transition metals placed likewise, HSE06 was 0.18 eV off on average (13% of the gap). That passed our check. Against 9 measured levels in insulators, which are less surely assigned, HSE06 gave a value for 7, and was 0.54 eV off on average (8% of the insulator's calculated gap), mostly too low. That missed our marks, but beat predicting no change between like cases. Against 36 measured valence offsets at insulators, HSE06 was 0.73 eV off on average (36% of their size), mostly too low. That missed our marks, but beat predicting no change between like cases. HSE06's isotropic hyperfine couplings were a median of 22% from 9 measured ones. That missed our marks, but beat predicting no change between like cases. On SiO₂ on strained Si₀.₇₅Ge₀.₂₅(001): The disorder of so small a cell leaves a built-in field of about 0.5 V/nm in the film, in HSE06, which shifts its levels with depth. The alloy's order has two planes of pure Si and two of half Ge in turn, which a trend with depth will follow. The three planes beside interface 2 have no Ge."}, {"for": ["50%: a dangling bond on Si, backed by two Si and one Ge (a model of the Pb1 centre), 1.0 Å into the Si₀.₅Ge₀.₅ from interface 1, strained Si₀.₅Ge₀.₅(001) under SiO₂ (at H109), from the valence edge of Si₀.₅Ge₀.₅"], "about": "Plane-wave PAW DFT, with waves that fade out about a cutoff of 510 eV and end at 561, the one k-point (¼, ¼, ¼) and 0.01 eV of Gaussian smearing. The meta-GGA r²SCAN and the screened hybrid HSE06 each relaxed all the atoms, at a fixed lattice. Each cell is a periodic stack of 200 to 350 atoms or so, and a charge's images are corrected for in a model of layered dielectrics. Each charge has the lowest form that a search found near that site with the charge kept at the defect. Where a level lies outside the stack's gap, one of its charges is only metastable, and may lie several eV over a form that gives its carrier to the bands. A layer's band edges are calculated apart, in the same functional on a k-mesh, and lined up by the potential at its inner atoms. They are the bulk material's, and lack a thin layer's confinement, though a monolayer's are those of the lone sheet. A crystal's have r²SCAN's shift from spin–orbit coupling, which nothing else has, and a glass's lie in the tails of its bands. Against 10 measured levels of dangling bonds at Si and SiC under SiO₂, HSE06 was 0.58 eV off on average (28% of the gap). That failed our check, as it did no better between like cases than predicting no change. On Si its +1/0 levels were on average 0.31 eV too low (28%), and its 0/−1 levels 0.13 eV too high (12%). On SiC those of a C adatom over a second-layer C, which may not be the measured centre, were 2.01 eV too high (62%). Against 46 measured levels of main-group defects in bulk crystals, placed in the middle of such stacks' channels, HSE06 gave a value for 43, and was 0.13 eV off on average (7% of the gap). That missed our marks, but beat predicting no change between like cases. Against 24 measured levels of transition metals placed likewise, HSE06 was 0.18 eV off on average (13% of the gap). That passed our check. Against 9 measured levels in insulators, which are less surely assigned, HSE06 gave a value for 7, and was 0.54 eV off on average (8% of the insulator's calculated gap), mostly too low. That missed our marks, but beat predicting no change between like cases. Against 36 measured valence offsets at insulators, HSE06 was 0.73 eV off on average (36% of their size), mostly too low. That missed our marks, but beat predicting no change between like cases. HSE06's isotropic hyperfine couplings were a median of 22% from 9 measured ones. That missed our marks, but beat predicting no change between like cases. On SiO₂ on strained Si₀.₅Ge₀.₅(001): The disorder of so small a cell leaves a built-in field of about 0.5 V/nm in the film, in HSE06, which shifts its levels with depth."}], "members": [{"member": "0%: a dangling bond on Si, backed by three Si (a model of the Pb1 centre), 1.1 Å into the Si from interface 1, Si(001) under SiO₂ (at H109), from the valence edge of Si", "HSE06": 0.93, "HISS": 0.9, "r²SCAN": 1.12}, {"member": "25%: a dangling bond on Si, backed by two Si and one Ge (a model of the Pb1 centre), 1.0 Å into the Si₀.₇₅Ge₀.₂₅ from interface 1, strained Si₀.₇₅Ge₀.₂₅(001) under SiO₂ (at H109), from the valence edge of Si₀.₇₅Ge₀.₂₅", "HSE06": 1.18, "HISS": 1.18, "r²SCAN": 1.34}, {"member": "50%: a dangling bond on Si, backed by two Si and one Ge (a model of the Pb1 centre), 1.0 Å into the Si₀.₅Ge₀.₅ from interface 1, strained Si₀.₅Ge₀.₅(001) under SiO₂ (at H109), from the valence edge of Si₀.₅Ge₀.₅", "HSE06": 1.41, "HISS": 1.42}], "agreement": {"margin": 0.05, "all methods": {"on_each_member's_sign": {"agree": 3, "disagree": 0}, "on_each_pair's_order": {"agree": 3, "disagree": 0}}, "HISS against HSE06": {"on_each_member's_sign": {"agree": 3, "disagree": 0}, "on_each_pair's_order": {"agree": 3, "disagree": 0}, "mean_difference": -0.00667, "mean_absolute_difference_as_percent_of_the_mean_size": 1.1, "mean_absolute_difference_in_changes_between_members_as_percent_of_their_mean_size": 8.3}, "r²SCAN against HSE06": {"on_each_member's_sign": {"agree": 2, "disagree": 0}, "on_each_pair's_order": {"agree": 1, "disagree": 0}, "mean_difference": 0.175, "mean_absolute_difference_as_percent_of_the_mean_size": 16.6, "mean_absolute_difference_in_changes_between_members_as_percent_of_their_mean_size": 12.0}}}, {"quantity": "the formation energy of charge 0, in eV, from the site with its H, with atoms exchanged with their elements", "methods_and_checks": [{"for": ["0%: a dangling bond on Si, backed by three Si (a model of the Pb1 centre), 1.1 Å into the Si from interface 1, Si(001) under SiO₂ (at H109), from the valence edge of Si"], "about": "Plane-wave PAW DFT, with waves that fade out about a cutoff of 510 eV and end at 561, the one k-point (¼, ¼, ¼) and 0.01 eV of Gaussian smearing. The meta-GGA r²SCAN and the screened hybrid HSE06 each relaxed all the atoms, at a fixed lattice. Each cell is a periodic stack of 200 to 350 atoms or so, and a charge's images are corrected for in a model of layered dielectrics. Each charge has the lowest form that a search found near that site with the charge kept at the defect. Where a level lies outside the stack's gap, one of its charges is only metastable, and may lie several eV over a form that gives its carrier to the bands. A layer's band edges are calculated apart, in the same functional on a k-mesh, and lined up by the potential at its inner atoms. They are the bulk material's, and lack a thin layer's confinement, though a monolayer's are those of the lone sheet. A crystal's have r²SCAN's shift from spin–orbit coupling, which nothing else has, and a glass's lie in the tails of its bands. Against 10 measured levels of dangling bonds at Si and SiC under SiO₂, HSE06 was 0.58 eV off on average (28% of the gap). That failed our check, as it did no better between like cases than predicting no change. On Si its +1/0 levels were on average 0.31 eV too low (28%), and its 0/−1 levels 0.13 eV too high (12%). On SiC those of a C adatom over a second-layer C, which may not be the measured centre, were 2.01 eV too high (62%). Against 46 measured levels of main-group defects in bulk crystals, placed in the middle of such stacks' channels, HSE06 gave a value for 43, and was 0.13 eV off on average (7% of the gap). That missed our marks, but beat predicting no change between like cases. Against 24 measured levels of transition metals placed likewise, HSE06 was 0.18 eV off on average (13% of the gap). That passed our check. Against 9 measured levels in insulators, which are less surely assigned, HSE06 gave a value for 7, and was 0.54 eV off on average (8% of the insulator's calculated gap), mostly too low. That missed our marks, but beat predicting no change between like cases. Against 36 measured valence offsets at insulators, HSE06 was 0.73 eV off on average (36% of their size), mostly too low. That missed our marks, but beat predicting no change between like cases. HSE06's isotropic hyperfine couplings were a median of 22% from 9 measured ones. That missed our marks, but beat predicting no change between like cases. On SiO₂ on Si(001) (model 3): The disorder of so small a cell leaves a built-in field of about 0.5 V/nm in the film, in HSE06, which shifts its levels with depth."}, {"for": ["25%: a dangling bond on Si, backed by two Si and one Ge (a model of the Pb1 centre), 1.0 Å into the Si₀.₇₅Ge₀.₂₅ from interface 1, strained Si₀.₇₅Ge₀.₂₅(001) under SiO₂ (at H109), from the valence edge of Si₀.₇₅Ge₀.₂₅"], "about": "Plane-wave PAW DFT, with waves that fade out about a cutoff of 510 eV and end at 561, the one k-point (¼, ¼, ¼) and 0.01 eV of Gaussian smearing. The meta-GGA r²SCAN and the screened hybrid HSE06 each relaxed all the atoms, at a fixed lattice. Each cell is a periodic stack of 200 to 350 atoms or so, and a charge's images are corrected for in a model of layered dielectrics. Each charge has the lowest form that a search found near that site with the charge kept at the defect. Where a level lies outside the stack's gap, one of its charges is only metastable, and may lie several eV over a form that gives its carrier to the bands. A layer's band edges are calculated apart, in the same functional on a k-mesh, and lined up by the potential at its inner atoms. They are the bulk material's, and lack a thin layer's confinement, though a monolayer's are those of the lone sheet. A crystal's have r²SCAN's shift from spin–orbit coupling, which nothing else has, and a glass's lie in the tails of its bands. Against 10 measured levels of dangling bonds at Si and SiC under SiO₂, HSE06 was 0.58 eV off on average (28% of the gap). That failed our check, as it did no better between like cases than predicting no change. On Si its +1/0 levels were on average 0.31 eV too low (28%), and its 0/−1 levels 0.13 eV too high (12%). On SiC those of a C adatom over a second-layer C, which may not be the measured centre, were 2.01 eV too high (62%). Against 46 measured levels of main-group defects in bulk crystals, placed in the middle of such stacks' channels, HSE06 gave a value for 43, and was 0.13 eV off on average (7% of the gap). That missed our marks, but beat predicting no change between like cases. Against 24 measured levels of transition metals placed likewise, HSE06 was 0.18 eV off on average (13% of the gap). That passed our check. Against 9 measured levels in insulators, which are less surely assigned, HSE06 gave a value for 7, and was 0.54 eV off on average (8% of the insulator's calculated gap), mostly too low. That missed our marks, but beat predicting no change between like cases. Against 36 measured valence offsets at insulators, HSE06 was 0.73 eV off on average (36% of their size), mostly too low. That missed our marks, but beat predicting no change between like cases. HSE06's isotropic hyperfine couplings were a median of 22% from 9 measured ones. That missed our marks, but beat predicting no change between like cases. On SiO₂ on strained Si₀.₇₅Ge₀.₂₅(001): The disorder of so small a cell leaves a built-in field of about 0.5 V/nm in the film, in HSE06, which shifts its levels with depth. The alloy's order has two planes of pure Si and two of half Ge in turn, which a trend with depth will follow. The three planes beside interface 2 have no Ge."}, {"for": ["50%: a dangling bond on Si, backed by two Si and one Ge (a model of the Pb1 centre), 1.0 Å into the Si₀.₅Ge₀.₅ from interface 1, strained Si₀.₅Ge₀.₅(001) under SiO₂ (at H109), from the valence edge of Si₀.₅Ge₀.₅"], "about": "Plane-wave PAW DFT, with waves that fade out about a cutoff of 510 eV and end at 561, the one k-point (¼, ¼, ¼) and 0.01 eV of Gaussian smearing. The meta-GGA r²SCAN and the screened hybrid HSE06 each relaxed all the atoms, at a fixed lattice. Each cell is a periodic stack of 200 to 350 atoms or so, and a charge's images are corrected for in a model of layered dielectrics. Each charge has the lowest form that a search found near that site with the charge kept at the defect. Where a level lies outside the stack's gap, one of its charges is only metastable, and may lie several eV over a form that gives its carrier to the bands. A layer's band edges are calculated apart, in the same functional on a k-mesh, and lined up by the potential at its inner atoms. They are the bulk material's, and lack a thin layer's confinement, though a monolayer's are those of the lone sheet. A crystal's have r²SCAN's shift from spin–orbit coupling, which nothing else has, and a glass's lie in the tails of its bands. Against 10 measured levels of dangling bonds at Si and SiC under SiO₂, HSE06 was 0.58 eV off on average (28% of the gap). That failed our check, as it did no better between like cases than predicting no change. On Si its +1/0 levels were on average 0.31 eV too low (28%), and its 0/−1 levels 0.13 eV too high (12%). On SiC those of a C adatom over a second-layer C, which may not be the measured centre, were 2.01 eV too high (62%). Against 46 measured levels of main-group defects in bulk crystals, placed in the middle of such stacks' channels, HSE06 gave a value for 43, and was 0.13 eV off on average (7% of the gap). That missed our marks, but beat predicting no change between like cases. Against 24 measured levels of transition metals placed likewise, HSE06 was 0.18 eV off on average (13% of the gap). That passed our check. Against 9 measured levels in insulators, which are less surely assigned, HSE06 gave a value for 7, and was 0.54 eV off on average (8% of the insulator's calculated gap), mostly too low. That missed our marks, but beat predicting no change between like cases. Against 36 measured valence offsets at insulators, HSE06 was 0.73 eV off on average (36% of their size), mostly too low. That missed our marks, but beat predicting no change between like cases. HSE06's isotropic hyperfine couplings were a median of 22% from 9 measured ones. That missed our marks, but beat predicting no change between like cases. On SiO₂ on strained Si₀.₅Ge₀.₅(001): The disorder of so small a cell leaves a built-in field of about 0.5 V/nm in the film, in HSE06, which shifts its levels with depth."}], "members": [{"member": "0%: a dangling bond on Si, backed by three Si (a model of the Pb1 centre), 1.1 Å into the Si from interface 1, Si(001) under SiO₂ (at H109), from the valence edge of Si", "HSE06": 1.05, "HISS": 1.12, "r²SCAN": 0.99}, {"member": "25%: a dangling bond on Si, backed by two Si and one Ge (a model of the Pb1 centre), 1.0 Å into the Si₀.₇₅Ge₀.₂₅ from interface 1, strained Si₀.₇₅Ge₀.₂₅(001) under SiO₂ (at H109), from the valence edge of Si₀.₇₅Ge₀.₂₅", "HSE06": 1.06, "HISS": 1.13, "r²SCAN": 1.0}, {"member": "50%: a dangling bond on Si, backed by two Si and one Ge (a model of the Pb1 centre), 1.0 Å into the Si₀.₅Ge₀.₅ from interface 1, strained Si₀.₅Ge₀.₅(001) under SiO₂ (at H109), from the valence edge of Si₀.₅Ge₀.₅", "HSE06": 1.06, "HISS": 1.13, "r²SCAN": 0.99}], "agreement": {"margin": 0.05, "all methods": {"on_each_member's_sign": {"agree": 3, "disagree": 0}, "on_each_pair's_order": {"agree": 0, "disagree": 0, "too_close_to_tell": 3}}, "HISS against HSE06": {"on_each_member's_sign": {"agree": 3, "disagree": 0}, "on_each_pair's_order": {"agree": 0, "disagree": 0, "too_close_to_tell": 3}, "mean_difference": 0.07, "mean_absolute_difference_as_percent_of_the_mean_size": 6.6, "mean_absolute_difference_in_changes_between_members_as_percent_of_their_mean_size": null}, "r²SCAN against HSE06": {"on_each_member's_sign": {"agree": 3, "disagree": 0}, "on_each_pair's_order": {"agree": 0, "disagree": 0, "too_close_to_tell": 3}, "mean_difference": -0.0633, "mean_absolute_difference_as_percent_of_the_mean_size": 6.0, "mean_absolute_difference_in_changes_between_members_as_percent_of_their_mean_size": null}}}, {"quantity": "the formation energy of charge −1, in eV, from the site with its H, with atoms exchanged with their elements and the Fermi level at the valence edge that each member names", "methods_and_checks": [{"for": ["0%: a dangling bond on Si, backed by three Si (a model of the Pb1 centre), 1.1 Å into the Si from interface 1, Si(001) under SiO₂ (at H109), from the valence edge of Si"], "about": "Plane-wave PAW DFT, with waves that fade out about a cutoff of 510 eV and end at 561, the one k-point (¼, ¼, ¼) and 0.01 eV of Gaussian smearing. The meta-GGA r²SCAN and the screened hybrid HSE06 each relaxed all the atoms, at a fixed lattice. Each cell is a periodic stack of 200 to 350 atoms or so, and a charge's images are corrected for in a model of layered dielectrics. Each charge has the lowest form that a search found near that site with the charge kept at the defect. Where a level lies outside the stack's gap, one of its charges is only metastable, and may lie several eV over a form that gives its carrier to the bands. A layer's band edges are calculated apart, in the same functional on a k-mesh, and lined up by the potential at its inner atoms. They are the bulk material's, and lack a thin layer's confinement, though a monolayer's are those of the lone sheet. A crystal's have r²SCAN's shift from spin–orbit coupling, which nothing else has, and a glass's lie in the tails of its bands. Against 10 measured levels of dangling bonds at Si and SiC under SiO₂, HSE06 was 0.58 eV off on average (28% of the gap). That failed our check, as it did no better between like cases than predicting no change. On Si its +1/0 levels were on average 0.31 eV too low (28%), and its 0/−1 levels 0.13 eV too high (12%). On SiC those of a C adatom over a second-layer C, which may not be the measured centre, were 2.01 eV too high (62%). Against 46 measured levels of main-group defects in bulk crystals, placed in the middle of such stacks' channels, HSE06 gave a value for 43, and was 0.13 eV off on average (7% of the gap). That missed our marks, but beat predicting no change between like cases. Against 24 measured levels of transition metals placed likewise, HSE06 was 0.18 eV off on average (13% of the gap). That passed our check. Against 9 measured levels in insulators, which are less surely assigned, HSE06 gave a value for 7, and was 0.54 eV off on average (8% of the insulator's calculated gap), mostly too low. That missed our marks, but beat predicting no change between like cases. Against 36 measured valence offsets at insulators, HSE06 was 0.73 eV off on average (36% of their size), mostly too low. That missed our marks, but beat predicting no change between like cases. HSE06's isotropic hyperfine couplings were a median of 22% from 9 measured ones. That missed our marks, but beat predicting no change between like cases. On SiO₂ on Si(001) (model 3): The disorder of so small a cell leaves a built-in field of about 0.5 V/nm in the film, in HSE06, which shifts its levels with depth."}, {"for": ["25%: a dangling bond on Si, backed by two Si and one Ge (a model of the Pb1 centre), 1.0 Å into the Si₀.₇₅Ge₀.₂₅ from interface 1, strained Si₀.₇₅Ge₀.₂₅(001) under SiO₂ (at H109), from the valence edge of Si₀.₇₅Ge₀.₂₅"], "about": "Plane-wave PAW DFT, with waves that fade out about a cutoff of 510 eV and end at 561, the one k-point (¼, ¼, ¼) and 0.01 eV of Gaussian smearing. The meta-GGA r²SCAN and the screened hybrid HSE06 each relaxed all the atoms, at a fixed lattice. Each cell is a periodic stack of 200 to 350 atoms or so, and a charge's images are corrected for in a model of layered dielectrics. Each charge has the lowest form that a search found near that site with the charge kept at the defect. Where a level lies outside the stack's gap, one of its charges is only metastable, and may lie several eV over a form that gives its carrier to the bands. A layer's band edges are calculated apart, in the same functional on a k-mesh, and lined up by the potential at its inner atoms. They are the bulk material's, and lack a thin layer's confinement, though a monolayer's are those of the lone sheet. A crystal's have r²SCAN's shift from spin–orbit coupling, which nothing else has, and a glass's lie in the tails of its bands. Against 10 measured levels of dangling bonds at Si and SiC under SiO₂, HSE06 was 0.58 eV off on average (28% of the gap). That failed our check, as it did no better between like cases than predicting no change. On Si its +1/0 levels were on average 0.31 eV too low (28%), and its 0/−1 levels 0.13 eV too high (12%). On SiC those of a C adatom over a second-layer C, which may not be the measured centre, were 2.01 eV too high (62%). Against 46 measured levels of main-group defects in bulk crystals, placed in the middle of such stacks' channels, HSE06 gave a value for 43, and was 0.13 eV off on average (7% of the gap). That missed our marks, but beat predicting no change between like cases. Against 24 measured levels of transition metals placed likewise, HSE06 was 0.18 eV off on average (13% of the gap). That passed our check. Against 9 measured levels in insulators, which are less surely assigned, HSE06 gave a value for 7, and was 0.54 eV off on average (8% of the insulator's calculated gap), mostly too low. That missed our marks, but beat predicting no change between like cases. Against 36 measured valence offsets at insulators, HSE06 was 0.73 eV off on average (36% of their size), mostly too low. That missed our marks, but beat predicting no change between like cases. HSE06's isotropic hyperfine couplings were a median of 22% from 9 measured ones. That missed our marks, but beat predicting no change between like cases. On SiO₂ on strained Si₀.₇₅Ge₀.₂₅(001): The disorder of so small a cell leaves a built-in field of about 0.5 V/nm in the film, in HSE06, which shifts its levels with depth. The alloy's order has two planes of pure Si and two of half Ge in turn, which a trend with depth will follow. The three planes beside interface 2 have no Ge."}, {"for": ["50%: a dangling bond on Si, backed by two Si and one Ge (a model of the Pb1 centre), 1.0 Å into the Si₀.₅Ge₀.₅ from interface 1, strained Si₀.₅Ge₀.₅(001) under SiO₂ (at H109), from the valence edge of Si₀.₅Ge₀.₅"], "about": "Plane-wave PAW DFT, with waves that fade out about a cutoff of 510 eV and end at 561, the one k-point (¼, ¼, ¼) and 0.01 eV of Gaussian smearing. The meta-GGA r²SCAN and the screened hybrid HSE06 each relaxed all the atoms, at a fixed lattice. Each cell is a periodic stack of 200 to 350 atoms or so, and a charge's images are corrected for in a model of layered dielectrics. Each charge has the lowest form that a search found near that site with the charge kept at the defect. Where a level lies outside the stack's gap, one of its charges is only metastable, and may lie several eV over a form that gives its carrier to the bands. A layer's band edges are calculated apart, in the same functional on a k-mesh, and lined up by the potential at its inner atoms. They are the bulk material's, and lack a thin layer's confinement, though a monolayer's are those of the lone sheet. A crystal's have r²SCAN's shift from spin–orbit coupling, which nothing else has, and a glass's lie in the tails of its bands. Against 10 measured levels of dangling bonds at Si and SiC under SiO₂, HSE06 was 0.58 eV off on average (28% of the gap). That failed our check, as it did no better between like cases than predicting no change. On Si its +1/0 levels were on average 0.31 eV too low (28%), and its 0/−1 levels 0.13 eV too high (12%). On SiC those of a C adatom over a second-layer C, which may not be the measured centre, were 2.01 eV too high (62%). Against 46 measured levels of main-group defects in bulk crystals, placed in the middle of such stacks' channels, HSE06 gave a value for 43, and was 0.13 eV off on average (7% of the gap). That missed our marks, but beat predicting no change between like cases. Against 24 measured levels of transition metals placed likewise, HSE06 was 0.18 eV off on average (13% of the gap). That passed our check. Against 9 measured levels in insulators, which are less surely assigned, HSE06 gave a value for 7, and was 0.54 eV off on average (8% of the insulator's calculated gap), mostly too low. That missed our marks, but beat predicting no change between like cases. Against 36 measured valence offsets at insulators, HSE06 was 0.73 eV off on average (36% of their size), mostly too low. That missed our marks, but beat predicting no change between like cases. HSE06's isotropic hyperfine couplings were a median of 22% from 9 measured ones. That missed our marks, but beat predicting no change between like cases. On SiO₂ on strained Si₀.₅Ge₀.₅(001): The disorder of so small a cell leaves a built-in field of about 0.5 V/nm in the film, in HSE06, which shifts its levels with depth."}], "members": [{"member": "0%: a dangling bond on Si, backed by three Si (a model of the Pb1 centre), 1.1 Å into the Si from interface 1, Si(001) under SiO₂ (at H109), from the valence edge of Si", "HSE06": 2.13, "HISS": 2.53, "r²SCAN": 1.82}, {"member": "25%: a dangling bond on Si, backed by two Si and one Ge (a model of the Pb1 centre), 1.0 Å into the Si₀.₇₅Ge₀.₂₅ from interface 1, strained Si₀.₇₅Ge₀.₂₅(001) under SiO₂ (at H109), from the valence edge of Si₀.₇₅Ge₀.₂₅", "HSE06": 1.84, "HISS": 2.24, "r²SCAN": 1.56}, {"member": "50%: a dangling bond on Si, backed by two Si and one Ge (a model of the Pb1 centre), 1.0 Å into the Si₀.₅Ge₀.₅ from interface 1, strained Si₀.₅Ge₀.₅(001) under SiO₂ (at H109), from the valence edge of Si₀.₅Ge₀.₅", "HSE06": 1.56, "HISS": 1.95, "r²SCAN": 1.3}], "agreement": {"margin": 0.05, "all methods": {"on_each_member's_sign": {"agree": 3, "disagree": 0}, "on_each_pair's_order": {"agree": 3, "disagree": 0}}, "HISS against HSE06": {"on_each_member's_sign": {"agree": 3, "disagree": 0}, "on_each_pair's_order": {"agree": 3, "disagree": 0}, "mean_difference": 0.397, "mean_absolute_difference_as_percent_of_the_mean_size": 21.5, "mean_absolute_difference_in_changes_between_members_as_percent_of_their_mean_size": 1.8}, "r²SCAN against HSE06": {"on_each_member's_sign": {"agree": 3, "disagree": 0}, "on_each_pair's_order": {"agree": 3, "disagree": 0}, "mean_difference": -0.283, "mean_absolute_difference_as_percent_of_the_mean_size": 15.4, "mean_absolute_difference_in_changes_between_members_as_percent_of_their_mean_size": 8.8}}}]}